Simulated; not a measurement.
{"fragment": "SiH3", "formula": "SiH3", "covered_by": "I*, 9 in the cell, or 6.7 a nm²", "face": "Mo₃Si(110)", "about": "Part of a network of reactions for the thermal atomic layer deposition of Mo3Si on itself. The slab was cut from the crystal at rev-vdW-DF2's lattice (a = 4.891 Å), and is 6.7 Å thick, with its lowest 44% of atoms held and Si outermost. In rev-vdW-DF2 it had the lowest surface energy of 15 endings of 5 low-index faces that aren't polar, each in its smallest cell, at chemical potentials midway between those of the film's equilibria with its two neighbouring solids. In rev-vdW-DF2's tests of this slab with Cl, CO and an adatom, a finer k-mesh than the energies' moved an energy of adsorption by up to 0.008 eV (0.5%), a wider cell (where the site was the same) by 0.005 eV (0.3%), and more held layers by 0.05 eV (3.1%), where the percentages are of those energies' mean size.", "method": "Plane-wave PAW DFT in our DFT code. rev-vdW-DF2 made the structures and vibrations, from starts that learned potentials proposed, and r²SCAN+rVV10, optB88-vdW and RPBE are single points on those structures. optB88-vdW is close kin to rev-vdW-DF2, so their agreement shows little. RPBE has no dispersion, so it binds large fragments too weakly, to the slab and to each other. A star marks what is adsorbed. Energies are electronic, with no zero-point energy unless they say so. PET-MAD ran with D3 dispersion. The slab is Mo48Si24, with its lowest 32 atoms held, in a cell of 1.35 nm² by 22.5 Å, with a dipole correction. Its k-mesh is 2×2 shifted for structures and 3×3 shifted for energies, which are extrapolated from a Gaussian smearing of 0.2 eV. Each energy had a search for lower electronic states. rev-vdW-DF2's also tested for a magnet, and the other methods have spin only where it found one. In a bond or a structure the slab's atoms are marked (s) and the layer's (l), and z is from the slab's highest atom under the layer alone. Atoms count as bonded within 1.22 times the sum of their covalent radii plus 0.1 Å, and hollows of different stacking aren't told apart. Wavenumbers are with the slab held still, so by the reduced mass the stretch of a bond to one of its atoms is too low, by up to about half where that atom is much the lighter. The layer is held still too, so the stretch of a heavy atom's bond to one of its light atoms can be several times too low. The layer's copies are spectators, and whatever the equation names is added to them. Every structure has that same count, which stay whole on the slab but are arranged anew, and its energy is taken against the layer alone, as its own search arranged it, which needn't be the lowest way. What is added can squeeze the spectators into the rest of a small cell, which can cost more than on a wide face at this coverage. Only a metal atom that is added, bare or in a complex, may bond to spectators, and not if one of its ligands is their like. Any other bond to one counts as another species, and so as another step. Whether such a layer would form, or last at a process's temperature, isn't tested here.", "the_layer_alone_in_rev-vdW-DF2": {"copies_by_their_bonds": {"I to 1 Mo and 1 Si": 7, "I to 1 Mo": 1, "I to 1 Si": 1}}, "known_errors": ["Against 9 binding energies of H, O and small molecules on Ru, Rh and Ir, derived from measurements, the mean absolute error was 0.33 eV (29% of the mean size) in rev-vdW-DF2, 0.49 (43%) in r²SCAN+rVV10, 0.33 (29%) in optB88-vdW and 0.29 (25%) in RPBE. In rev-vdW-DF2, all of them were too strong. RPBE's error is mostly that of NH₃ and two alkanes, which it binds too weakly or not at all. In rev-vdW-DF2, 7 differences between them of over 0.2 eV (0.61 on average) were 25% off, and 100% had the right sign. So rev-vdW-DF2 missed our pass mark (0.2 eV and 25%, with differences under 50% off and 85% right in sign). Trends between faces are barely tested. No measured case had a halogen, a precursor or a large ligand, or was on Mo or a compound.", "That check is of clean faces. Among spectators only two values were checked, water's binding among O on Ru and CO's barrier to burning among O on Rh (with 0.44 of a layer, against the measured 0.5), and the mean absolute error was 0.18 eV (20% of the mean size) in rev-vdW-DF2, 0.33 (37%) in r²SCAN+rVV10, 0.18 (21%) in optB88-vdW and 0.27 (30%) in RPBE. These are too few for a pass.", "A lower arrangement may exist. A fragment that is no step's reactant has seldom had such a start.", "Of 161 random states and tops on covered faces, a search twice as long from another seed found one lower by over 0.1 eV for 29 (18%), by 1.12 eV at most, and only a higher one for 25. It found one for 1 of the 2 that had none.", "In 14 random cases with no spin in the narrower cells, VASP's r²SCAN+rVV10 gave the saddles' heights over their two ends within 0.008 eV of this program's on average (1.0% of their mean size), and 0.04 eV at worst."], "search": "The learned potential PET-MAD relaxed 64 starts, and then 32 changes to the lowest. Some were set aside, as it bonded to a spectator (20 starts); a spectator rose out of contact with the slab (18 starts); two spectators came within bonding distance (7 starts); it broke up (1 start). Another learned potential relaxed the lowest again. DFT relaxed 5 of the proposed structures.", "reaction": "SiH4(g) → SiH3* + 0.5 H2(g)", "its_energy_eV": {"covered": {"rev-vdW-DF2": 0.18, "r²SCAN+rVV10": 0.23, "optB88-vdW": 0.23, "RPBE": 0.99, "range": "0.81 eV, 199% of their mean size (0.05 eV without RPBE)", "signs": "agree"}, "clean": {"rev-vdW-DF2": -1.18, "r²SCAN+rVV10": -1.31, "optB88-vdW": -0.98, "RPBE": -0.67}}, "rise_from_the_clean_face_eV": {"rev-vdW-DF2": 1.35, "r²SCAN+rVV10": 1.54, "optB88-vdW": 1.22, "RPBE": 1.66, "range": "0.44 eV, 31% of their mean size (0.32 eV without RPBE)", "signs": "agree"}, "in_rev-vdW-DF2": {"bonded": "Si to 1 Mo and 1 Si; H to 1 Mo", "bonded_on_the_clean_face": "Si to 2 Mo and 2 Si; H to 1 Mo (×2)", "bonds_to_the_slab_Å": {"Si1–Si(s)": [2.31], "Si1–Mo(s)": [2.76], "H3–Mo(s)": [1.86]}, "own_bonds_Å": {"Si1–H2": 1.48, "Si1–H3": 1.6, "Si1–H4": 1.48}, "bader_charge_e": 0.04, "bader_charges_e": {"Si1": 1.89, "H2": -0.63, "H3": -0.6, "H4": -0.62}, "work_function_eV": {"the_layer_alone": 4.97, "with_it": 5.06}, "wavenumbers_cm-1": "112 184 307 394 461 585 682 862 1376 1527 2196 2228", "to_the_nearest_spectators_Å": ["H2–I(l) 2.78", "Si1–I(l) 3.60", "Si1–I(l) 3.80"], "structure_Å": "Si1 0.00 0.00 1.66; H2 0.32 1.36 2.16; H3 -1.49 0.12 1.09; H4 -0.19 -0.98 2.76; Mo(s) -1.31 0.11 -0.76; Si(s) 1.17 -0.73 -0.19; I(l) 2.71 2.78 1.96; I(l) -2.65 2.23 2.63; I(l) 3.10 -2.17 2.07"}, "run_times": ["a search for a fragment's layers with the learned potential PET-MAD (84 atoms): 1,198 s on 16 vCPUs (AMD EPYC).", "anneals by molecular dynamics, and relaxations with a learned potential, and not DFT (81 atoms): 72 s on one shared H100.", "relaxations with a learned potential, and not DFT, 2 runs (81 to 85 atoms): 1 to 2 s each on one shared H100.", "rev-vdW-DF2 relaxation of a slab in our DFT code, 10 runs (81 to 85 atoms): 71 to 363 s each on 16 vCPUs (AMD EPYC, Intel Xeon).", "rev-vdW-DF2 single point on a slab in our DFT code, with a search for lower electronic states, 3 runs (81 to 85 atoms): 25 to 450 s each on 16 vCPUs (AMD EPYC).", "a search for a fragment's poses with the learned potential PET-MAD (76 atoms): 140 s on 16 vCPUs (AMD EPYC).", "a search for a fragment's poses among spectators with the learned potential PET-MAD (85 atoms): 268 s on 16 vCPUs (AMD EPYC).", "r²SCAN+rVV10 single point on a slab in our DFT code, with a search for lower electronic states, 2 runs (81 to 85 atoms): 149 to 224 s each on 16 vCPUs (AMD EPYC).", "optB88-vdW single point on a slab in our DFT code, with a search for lower electronic states, 2 runs (81 to 85 atoms): 53 to 84 s each on 16 vCPUs (AMD EPYC).", "RPBE single point on a slab in our DFT code, with a search for lower electronic states, 2 runs (81 to 85 atoms): 57 to 64 s each on 16 vCPUs (AMD EPYC, Intel Xeon).", "rev-vdW-DF2 force constants of an adsorbate by finite differences in our DFT code (85 atoms): 357 s on 16 vCPUs (AMD EPYC)."]}